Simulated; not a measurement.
{"fragment": "SiHCl2", "formula": "SiHCl2", "covered_by": "N(CH3)2*, 5 in the cell, or 4.0 a nm²", "face": "tetragonal MoSi₂(112)", "about": "Part of a network of reactions for the thermal atomic layer deposition of MoSi2 on itself. The slab was cut from the crystal at rev-vdW-DF2's lattice (a = 3.215, c = 7.867 Å), and is 8.3 Å thick, with its lowest 57% of atoms held and Si outermost. In rev-vdW-DF2 it had the lowest surface energy of 19 endings of 9 low-index faces that aren't polar, each in its smallest cell, at chemical potentials midway between those of the film's equilibria with its two neighbouring solids. In rev-vdW-DF2's tests of this slab with Cl, CO and an adatom, a finer k-mesh than the energies' moved an energy of adsorption by up to 0.02 eV (1.8%), a wider cell (where the site was the same) by 0.03 eV (2.3%), and more held layers by 0.09 eV (7.4%), where the percentages are of those energies' mean size. Its outer atoms shift off their symmetric places, in patterns that lie within 0.02 eV a cell of one another. The film is taken to be this form of the crystal, though it may grow in another, or be amorphous.", "method": "Plane-wave PAW DFT in our DFT code. rev-vdW-DF2 made the structures and vibrations, from starts that learned potentials proposed, and r²SCAN+rVV10, optB88-vdW and RPBE are single points on those structures. optB88-vdW is close kin to rev-vdW-DF2, so their agreement shows little. RPBE has no dispersion, so it binds large fragments too weakly, to the slab and to each other. A star marks what is adsorbed. Energies are electronic, with no zero-point energy unless they say so. PET-MAD ran with D3 dispersion. The slab is Mo24Si60, with its lowest 48 atoms held, in a cell of 1.24 nm² by 25 Å, with a dipole correction. Its k-mesh is 2×2 shifted for structures and 3×3 for energies, which are extrapolated from a Gaussian smearing of 0.2 eV. Each energy had a search for lower electronic states. rev-vdW-DF2's also tested for a magnet, and the other methods have spin only where it found one. In a bond or a structure the slab's atoms are marked (s) and the layer's (l), and z is from the slab's highest atom under the layer alone. Atoms count as bonded within 1.22 times the sum of their covalent radii plus 0.1 Å, and hollows of different stacking aren't told apart. Wavenumbers are with the slab held still, so by the reduced mass the stretch of a bond to one of its atoms is too low, by up to about half where that atom is much the lighter. The layer is held still too, so the stretch of a heavy atom's bond to one of its light atoms can be several times too low. The layer's copies are spectators, and whatever the equation names is added to them. Every structure has that same count, which stay whole on the slab but are arranged anew, and its energy is taken against the layer alone, as its own search arranged it, which needn't be the lowest way. What is added can squeeze the spectators into the rest of a small cell, which can cost more than on a wide face at this coverage. Only a metal atom that is added, bare or in a complex, may bond to spectators, and not if one of its ligands is their like. Any other bond to one counts as another species, and so as another step. Whether such a layer would form, or last at a process's temperature, isn't tested here.", "the_layer_alone_in_rev-vdW-DF2": {"copies_by_their_bonds": {"N to 1 Si": 5}}, "known_errors": ["Against 9 binding energies of H, O and small molecules on Ru, Rh and Ir, derived from measurements, the mean absolute error was 0.33 eV (29% of the mean size) in rev-vdW-DF2, 0.49 (43%) in r²SCAN+rVV10, 0.33 (29%) in optB88-vdW and 0.29 (25%) in RPBE. In rev-vdW-DF2, all of them were too strong. RPBE's error is mostly that of NH₃ and two alkanes, which it binds too weakly or not at all. In rev-vdW-DF2, 7 differences between them of over 0.2 eV (0.61 on average) were 25% off, and 100% had the right sign. So rev-vdW-DF2 missed our pass mark (0.2 eV and 25%, with differences under 50% off and 85% right in sign). Trends between faces are barely tested. No measured case had a halogen, a precursor or a large ligand, or was on Mo or a compound.", "That check is of clean faces. Among spectators only two values were checked, water's binding among O on Ru and CO's barrier to burning among O on Rh (with 0.44 of a layer, against the measured 0.5), and the mean absolute error was 0.18 eV (20% of the mean size) in rev-vdW-DF2, 0.33 (37%) in r²SCAN+rVV10, 0.18 (21%) in optB88-vdW and 0.27 (30%) in RPBE. These are too few for a pass.", "A lower arrangement may exist. A fragment that is no step's reactant has seldom had such a start.", "Of 161 random states and tops on covered faces, a search twice as long from another seed found one lower by over 0.1 eV for 29 (18%), by 1.12 eV at most, and only a higher one for 25. It found one for 1 of the 2 that had none.", "In 14 random cases with no spin in the narrower cells, VASP's r²SCAN+rVV10 gave the saddles' heights over their two ends within 0.008 eV of this program's on average (1.0% of their mean size), and 0.04 eV at worst."], "search": "The learned potential PET-MAD relaxed 68 starts, and then 32 changes to the lowest. Some were set aside, as it broke up (8 starts); one of the slab's atoms left its site (2 starts); it bonded to a spectator (2 starts). Another learned potential relaxed the lowest again. DFT relaxed 5 of the proposed structures.", "reaction": "2 HCl(g) + SiH4(g) → SiHCl2* + 2.5 H2(g)", "its_energy_eV": {"covered": {"rev-vdW-DF2": -1.82, "r²SCAN+rVV10": -2.0, "optB88-vdW": -1.99, "RPBE": -0.21, "range": "1.79 eV, 119% of their mean size (0.18 eV without RPBE)", "signs": "agree"}, "clean": {"rev-vdW-DF2": -2.61, "r²SCAN+rVV10": -2.74, "optB88-vdW": -2.72, "RPBE": -1.91}}, "rise_from_the_clean_face_eV": {"rev-vdW-DF2": 0.79, "r²SCAN+rVV10": 0.74, "optB88-vdW": 0.74, "RPBE": 1.7, "range": "0.96 eV, 97% of their mean size (0.05 eV without RPBE)", "signs": "agree"}, "in_rev-vdW-DF2": {"bonded": "Si to 1 Si", "bonded_on_the_clean_face": "Si to 1 Si", "bonds_to_the_slab_Å": {"Si2–Si(s)": [2.36]}, "own_bonds_Å": {"Cl1–Si2": 2.1, "Si2–H3": 1.48, "Si2–Cl4": 2.08}, "bader_charge_e": -0.32, "bader_charges_e": {"Cl1": -0.75, "Si2": 1.81, "H3": -0.63, "Cl4": -0.75}, "work_function_eV": {"the_layer_alone": 3.76, "with_it": 4.12}, "wavenumbers_cm-1": "63 72 94 106 131 198 276 469 505 699 834 2203", "to_the_nearest_spectators_Å": ["Cl4–H(l) 2.52", "Si2–H(l) 2.70", "Cl1–H(l) 2.72"], "structure_Å": "Cl1 0.00 0.00 3.57; Si2 -1.31 0.93 2.22; H3 -2.65 0.59 2.76; Cl4 -1.22 2.98 2.55; Si(s) -0.91 0.51 -0.07; H(l) 1.19 2.82 3.28; H(l) -2.42 -1.51 1.88; H(l) 2.51 -0.85 2.93"}, "doubts": ["Some of these results are doubtful; see the notes after them."], "notes_on_the_results": {"doubts": ["In rev-vdW-DF2 1 of 5 starts of SiHCl2* on the clean face didn't stay as they were. The lowest of those became SiHCl* + Cl*, 0.03 eV below the given state, which may be short-lived."]}, "run_times": ["a search for a fragment's layers with the learned potential PET-MAD (165 atoms): 3,953 s on 16 vCPUs (AMD EPYC).", "anneals by molecular dynamics, and relaxations with a learned potential, and not DFT (129 atoms): 100 s on one shared H100.", "relaxations with a learned potential, and not DFT, 2 runs (129 to 133 atoms): 2 s each on one shared H100.", "rev-vdW-DF2 relaxation of a slab in our DFT code, 10 runs (129 to 133 atoms): 160 to 350 s each on 16 vCPUs (AMD EPYC, Intel Xeon).", "rev-vdW-DF2 single point on a slab in our DFT code, with a search for lower electronic states, 3 runs (129 to 133 atoms): 66 to 1,190 s each on 16 vCPUs (AMD EPYC, Intel Xeon).", "a search for a fragment's poses with the learned potential PET-MAD (88 atoms): 485 s on 16 vCPUs (AMD EPYC).", "a search for a fragment's poses among spectators with the learned potential PET-MAD (133 atoms): 512 s on 16 vCPUs (AMD EPYC).", "r²SCAN+rVV10 single point on a slab in our DFT code, with a search for lower electronic states, 2 runs (129 to 133 atoms): 123 to 216 s each on 16 vCPUs (AMD EPYC).", "optB88-vdW single point on a slab in our DFT code, with a search for lower electronic states, 2 runs (129 to 133 atoms): 65 to 164 s each on 16 vCPUs (AMD EPYC, Intel Xeon).", "RPBE single point on a slab in our DFT code, with a search for lower electronic states, 2 runs (129 to 133 atoms): 44 to 55 s each on 16 vCPUs (AMD EPYC).", "rev-vdW-DF2 force constants of an adsorbate by finite differences in our DFT code (133 atoms): 663 s on 16 vCPUs (Intel Xeon)."]}